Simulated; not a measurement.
{"formula": "Sr2ScGaO5", "space_group": "Ima2", "property": "piezoelectric response", "method": {"name": "r²SCAN, from the Berry phases and stresses of strained cells, the Born charges and the vibrations at Γ, at 0 K", "program": "dft", "known_error": "In our tests of r²SCAN on three crystals like wurtzite, d₃₃ was 2 to 20% from the measured one, and a soft crystal's coefficients, or those whose electrons' and atoms' parts largely cancel, can be much further off."}, "notes": ["The coefficients are the independent ones of one domain, in Voigt's notation, with x along a and y in the plane of a and b. e is for a held strain, and d for a free crystal.", "The remaining notes are on the crystal's structure and ground state.", "The gap in r²SCAN is typically 20 to 30% too narrow, by our tests."], "values": {"largest_longitudinal_e_C_per_m2": 0.63, "largest_longitudinal_d_pC_per_N": 4.8, "largest_shear_d_pC_per_N": 8.7, "size_of_hydrostatic_d_pC_per_N": 3.2, "largest_longitudinal_g_mV_m_per_N": 36.4, "largest_thickness_coupling_k2_percent": 1.7, "largest_shear_thickness_coupling_k2_percent": 3.2, "largest_clamped_film_e31f_C_per_m2": 1.0, "largest_harvesting_figure_GPa": 5.4, "e_C_per_m2": {"e15": -0.43, "e24": -0.12, "e31": -0.91, "e32": -0.46, "e33": 0.29}, "d_pC_per_N": {"d15": -8.4, "d24": -1.7, "d31": -5.5, "d32": -1.1, "d33": 3.4}, "elastic_constants_GPa": {"C11": 191, "C12": 86.2, "C13": 67.8, "C22": 226, "C23": 81.2, "C33": 223, "C44": 67.8, "C55": 51.5, "C66": 65.2}}, "structure": {"cell": {"a": 15.112, "b": 5.925, "c": 5.697}, "sites": [["Sr", "8c", 0.1116, 0.0205, 0], ["Sc", "4a", 0, 0, 0.4937], ["Ga", "4b", 0.25, 0.5722, 0.0238], ["O", "4b", 0.25, 0.6592, 0.3447], ["O", "8c", 0.012, 0.7465, 0.2459], ["O", "8c", 0.1441, 0.0663, 0.4721]], "relaxed_in": "r²SCAN", "starting_structure": "a calculated one from the Materials Project"}, "ground_state": {"method": "r²SCAN", "program": "dft", "energy_above_hull_meV_per_atom": 0, "magnetic_order": "none"}, "notes_on_the_results": {"notes": ["The longitudinal e is largest in size along (x, y, z) = (0.85, 0.00, 0.53), at −0.63 C/m². Of that, +0.10 comes from the electrons with the atoms held, and −0.73 from the atoms' shifts.", "A plate's most nearly longitudinal thickness vibration has a coupling k² of up to 1.7%, with the plate's normal along (x, y, z) = (0.86, 0.00, 0.51). Along it, the static permittivity with the cell held is 14.5, and the stiffness against stretching is 185 GPa. A shear thickness vibration's k² is up to 3.2%, with the normal along a. Its motion is along (x, y, z) = (0.00, 0.00, 1.00), with an e of 0.43 C/m² in size and a stiffness at zero field of 51.5 GPa. The static permittivity along that normal is 12.3.", "In a film that its substrate holds in the plane, the transverse coefficient e₃₁,f, which is the charge on its faces for a stretch in the plane, is up to 1.00 C/m² in size, with the film's normal along c. With that normal, e₃₁,f is −1.00 C/m² for a stretch along (x, y, z) = (1.00, 0.00, 0.00), against −0.56 for one across that. Of the −1.00, +0.18 comes from the electrons with the atoms held, and −1.18 from the atoms' shifts, to which the vibration at 96 cm⁻¹ (43% Sr, 32% Ga and 24% O, by kinetic energy) gives −0.68. The harvesting figure e₃₁,f²/ε is up to 5.4 GPa, with the normal along c, where the film's relative permittivity is 20.9.", "In size, the largest longitudinal d is 4.8 pC/N, along (x, y, z) = (0.85, 0.00, 0.52). The largest voltage coefficient g of a plate with electrodes on its faces, which is d over the free crystal's permittivity, both along its normal, is 36.4 mV m/N, along (x, y, z) = (0.88, 0.00, 0.47). The largest shear coefficient of any cut is 8.7 pC/N in size, with the field along (x, y, z) = (0.50, 0.00, 0.86), and the shear in a plane that contains the field. The hydrostatic coefficient, which is the polarisation that an equal pressure on all sides gives, is 3.2 pC/N in size. For a field along the polar axis, in whichever sense gives the larger result, the least of the three principal strain coefficients is −3.4 pC/N."]}, "run_times": {"this_property": ["r²SCAN DFPT Γ-point phonons, permittivity and Born charges with their ground state (18 atoms, 32 k-points, 32-point k-mesh for the density and further k-points of its own for the field's response): 6.7 min on 4 vCPUs (AMD EPYC 7R43).", "r²SCAN single point with Berry-phase polarisation, 4 runs (18 atoms, 5×5×5 k-mesh): 53 to 69 s each on 4 vCPUs (AMD EPYC), summing to 4.2 min.", "r²SCAN single point with Berry-phase polarisation, 3 runs (18 atoms, 5×5×5 k-mesh): 32 to 35 s each on 16 vCPUs (AMD EPYC), summing to 1.7 min.", "Together these used 70 vCPU-minutes."]}}